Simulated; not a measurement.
{"formula": "Ca2Rh3IrSb4", "space_group": "P-4m2", "property": "electric field gradients and quadrupole couplings", "method": {"name": "r²SCAN", "program": "dft", "known_error": "These runs use the DFT code's usual PAW data, as the ground state did."}, "notes": ["The gradients are for atoms at rest. Vzz is the tensor's principal value of largest size. A coupling is the size of eQVzz/h, for the isotope's tabulated quadrupole moment Q (Stone, IAEA, INDC(NDS)-0833, 2021). A site's number counts its element's sites in the structure's order.", "Spin–orbit coupling is left out, which can move the gradients at and beside Ir and Sb. In our tests it moved some heavy elements' by next to nothing, and Bi's in Bi₂Se₃ by over half.", "The gradients are those of the magnetic state, whose order, uneven filling of the orbitals or slight distortion can give a site a gradient or an asymmetry that the structure's symmetry forbids. Where it makes a site's atoms differ, the largest is given. An NQR line leaves out the hyperfine field of that order, which would split it."], "caution": "The crystal's structure or ground state is in some doubt; see the notes after the results.", "structure": {"cell": {"a": 4.433, "c": 10.78}, "sites": [["Ca", "2g", 0, 0.5, 0.2453], ["Rh", "1a", 0, 0, 0], ["Rh", "2g", 0, 0.5, 0.6282], ["Ir", "1b", 0.5, 0.5, 0], ["Sb", "1c", 0.5, 0.5, 0.5], ["Sb", "1d", 0, 0, 0.5], ["Sb", "2g", 0, 0.5, 0.8665]], "relaxed_in": "r²SCAN", "starting_structure": "a calculated one from the Alexandria database"}, "values": {"sites": {"Ca": {"Vzz_1e21_V_per_m2": 0.55, "asymmetry": 0.35, "isotope": "43Ca", "quadrupole_coupling_size_MHz": 0.543, "highest_NQR_line_MHz": 0.115}, "Rh1": {"Vzz_1e21_V_per_m2": -1.83, "asymmetry": 0.0}, "Rh2": {"Vzz_1e21_V_per_m2": -4.5, "asymmetry": 0.02}, "Ir": {"Vzz_1e21_V_per_m2": -4.96, "asymmetry": 0.0, "Vzz_axis": "along c", "isotope": "191Ir", "quadrupole_coupling_size_MHz": 97.9, "highest_NQR_line_MHz": 48.9}, "Sb1": {"Vzz_1e21_V_per_m2": -18.3, "asymmetry": 0.0, "isotope": "121Sb", "quadrupole_coupling_size_MHz": 240, "highest_NQR_line_MHz": 71.9}, "Sb2": {"Vzz_1e21_V_per_m2": -18.0, "asymmetry": 0.0, "isotope": "121Sb", "quadrupole_coupling_size_MHz": 236, "highest_NQR_line_MHz": 70.8}, "Sb3": {"Vzz_1e21_V_per_m2": -8.49, "asymmetry": 0.1, "isotope": "121Sb", "quadrupole_coupling_size_MHz": 111, "highest_NQR_line_MHz": 33.4}}}, "ground_state": {"method": "r²SCAN", "program": "dft", "energy_above_hull_meV_per_atom": 66, "magnetic_order": "ferromagnetic", "kind_of_order_is_decided_in_this_method": false}, "notes_on_the_results": {"notes": ["By Löwdin's projections in the DFT code, Ir's d orbitals hold 8.23 electrons, and dxy + dx²−y² − (dxz + dyz)/2 − dz² is −0.16, with z along the axis of Vzz. These counts move charge from anions to cations, so they compare only between sites with like neighbours, and to about 0.03 electron. A positive imbalance makes Vzz more positive, but uneven p orbitals, which aren't counted, often outweigh it.", "The gradient at Ir is less sure than the known error says.", "At Ca, Rh1, Rh2, Sb1, Sb2 and Sb3, a coarser mesh of k-points may change the gradient by up to a quarter, or by 0.04 × 10²¹ V/m² where it is small.", "The remaining notes are on the crystal's structure and ground state.", "The magnetic order is undecided, since the lowest states are too close to rank with confidence. DFT often gives a metal weak moments that the real one lacks, so this one's may not be real."]}, "run_times": {"this_property": ["r²SCAN single point with electric field gradients (10 atoms, 1,960 k-points, spin-polarised): 2.2 min on 16 vCPUs (Intel Xeon).", "r²SCAN single point with electric field gradients on a coarser k-mesh as a check (10 atoms, 864 k-points, spin-polarised): 5.3 min on 4 vCPUs (Intel Xeon).", "r²SCAN single point (10 atoms, 432 k-points, spin-polarised): 79 s on 16 vCPUs (AMD EPYC).", "Together these used 78 vCPU-minutes."]}}